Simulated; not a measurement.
{"step": "Ir(cyclo[C(CHCH3)CHCHCHCH])(cod)* → Ir(cod)* + cyclo[C(CHCH3)CHCHCHCH]*", "abbreviations": {"cod": "1,5-cyclooctadiene, C8H12"}, "face": "Ir(211)", "about": "Part of a network of reactions for the thermal atomic layer deposition of Ir on itself. The slab was cut from the crystal at rev-vdW-DF2's lattice (a = 3.859 Å), and is 8.5 Å thick, with its lowest 50% of atoms held. It has (111) terraces three atoms wide, between (100) steps. In rev-vdW-DF2's tests of this slab with Cl, CO and an adatom, a finer k-mesh than the energies' moved an energy of adsorption by up to 0.008 eV (0.4%), a wider cell (where the site was the same) by 0.009 eV (0.5%), and more held layers by 0.02 eV (1.2%), where the percentages are of those energies' mean size.", "method": "Plane-wave PAW DFT in our DFT code. rev-vdW-DF2 made the structures and vibrations, from starts that learned potentials proposed, and r²SCAN+rVV10, optB88-vdW and RPBE are single points on those structures. optB88-vdW is close kin to rev-vdW-DF2, so their agreement shows little, and RPBE has no dispersion, so it binds large fragments too weakly. A star marks what is adsorbed. Each fragment is alone in its cell on a clean face, where a film that grows is crowded and rough. Energies are electronic, with no zero-point energy unless they say so. The slab is Ir120, with its lowest 60 atoms held, in a cell of 1.82 nm² by 27.5 Å, with a dipole correction. Its k-mesh is 2×2 shifted for structures and 2×2 shifted for energies, which are extrapolated from a Gaussian smearing of 0.2 eV. Each energy had a search for lower electronic states. rev-vdW-DF2's also tested for a magnet, and the other methods have spin only where it found one. Wavenumbers are with the slab held still, so by the reduced mass the stretch of a bond to one of its atoms is too low, by up to about half where that atom is much the lighter. Reactants and products are each at their lowest found, and apart, from runs that aren't among those timed here. Atoms count as bonded within 1.22 times the sum of their covalent radii plus 0.1 Å, and hollows of different stacking aren't told apart.", "search": "The learned potential PET-MAD began 32 scans, and refined the lowest, which it also tried at 24 other places. Another learned potential climbed from 32 copies of the lowest tops. A second search began from a low pose of Ir(cyclo[C(CHCH3)CHCHCHCH])(cod)* that DFT had relaxed. DFT tried 5 of the lowest paths, and a lower one may exist. Moves between sites and conformers are taken to be faster than the step. One calculator jumped between all these structures, which is the likely cause of any warning on its trajectory's energy.", "known_errors": ["Against 15 barriers of small molecules on Ru, Rh, Ir and NiAl, derived from measurements (three are those of functionals that match molecular beams, one of them RPBE), the mean absolute error was 0.41 eV (46% of the mean size) in rev-vdW-DF2, 0.50 (55%) in r²SCAN+rVV10, 0.35 (39%) in optB88-vdW and 0.16 (18%) in RPBE. On average rev-vdW-DF2 put the 7 from the gas 0.56 eV (77%) too low, the 5 splittings on the surface 0.29 eV (31%) too low and the 3 recombinations 0.28 eV (22%) too high. In rev-vdW-DF2, 29 differences between them of over 0.2 eV (0.87 on average) were 58% off, and 86% had the right sign. So rev-vdW-DF2 missed our pass mark (0.2 eV and 25%, with differences under 50% off and 85% right in sign). RPBE met it. Trends between faces are barely tested. No measured case had a halogen, a precursor or a large ligand, or was on Mo or a silicide.", "In all 26 whole reactions that were checked against tabulated enthalpies (of metal halides, carbonyls and RuO₄), all four methods put the way from the gaseous precursor to the film too far uphill, by a mean 1.6 to 1.9 eV a molecule (47% to 57% of the mean size). Their spread doesn't show this error, and how it's shared among the steps is unknown.", "A random 162 steps were searched again on PET-MAD alone, about three times as hard and from another seed. In rev-vdW-DF2 its top was over 0.1 eV lower (about 14% of a typical barrier) in 24, and that much higher in 11. Only 10 of the lower ones were converged saddles that lead to the products, and those were at most 0.5 eV lower.", "As a test of the program alone, VASP made r²SCAN+rVV10 single points on the same structures for 1099 steps of smaller fragments without spin. Its barriers differed from our DFT code's by a mean 0.004 eV (0.6% of their mean size), and by at most 0.03."], "outcome": "The top is a saddle that was converged on DFT's forces, with a negative curvature along its mode. DFT relaxations from its two sides gave the structures before and after it. Those could stop at 0.05 eV/Å, so either may be a shelf and no true minimum.", "top_above_the_reactants_eV": {"rev-vdW-DF2": 0.56, "r²SCAN+rVV10": 0.53, "optB88-vdW": 0.57, "RPBE": 0.63, "range": "0.10 eV, 17% of their mean size (0.04 eV without RPBE)"}, "reaction_energy_eV": {"rev-vdW-DF2": -1.09, "r²SCAN+rVV10": -1.21, "optB88-vdW": -1.1, "RPBE": -1.4, "range": "0.31 eV, 26% of their mean size (0.12 eV without RPBE)", "signs": "agree"}, "rates": {"about": "By transition-state theory, at kT/h over the highest in free energy of the top and the two sides, with no tunnelling, diffusion or count of equivalent paths. Where two fragments meet, a constant is per site, and is to be multiplied by both coverages. The adsorbate's atoms vibrate harmonically on a rigid slab, with imaginary modes and those under 50 cm⁻¹ raised to that, which understates the entropy of what is loosely bound.", "°C": [200, 300, 400], "forward": {"rev-vdW-DF2_zero_point_change_to_the_top_eV": -0.01, "rev-vdW-DF2_prefactor_over_the_top_at_300_°C_per_s": "5.1e+12", "log10_rate_constant_per_s": {"rev-vdW-DF2": [6.8, 7.8, 8.6], "r²SCAN+rVV10": [7.2, 8.2, 8.9], "optB88-vdW": [6.7, 7.8, 8.6], "RPBE": [6.1, 7.3, 8.1], "range": [1.1, 0.9, 0.8], "range_without_RPBE": [0.5, 0.4, 0.3]}}, "backward": {"rev-vdW-DF2_zero_point_change_to_the_top_eV": -0.08, "rev-vdW-DF2_prefactor_over_the_top_at_300_°C_per_s": "2.9e+11", "log10_rate_constant_per_s": {"rev-vdW-DF2": [-5.3, -2.4, -0.3], "r²SCAN+rVV10": [-6.2, -3.1, -0.9], "optB88-vdW": [-5.4, -2.5, -0.4], "RPBE": [-9.2, -5.6, -3.0], "range": [3.9, 3.2, 2.7], "range_without_RPBE": [0.9, 0.7, 0.6]}}}, "in_rev-vdW-DF2": {"apart": {"Ir(cyclo[C(CHCH3)CHCHCHCH])(cod)*": "Ir to 5 Ir; C to 1 Ir (×8)", "Ir(cod)*": "Ir to 5 Ir", "cyclo[C(CHCH3)CHCHCHCH]*": "C to 1 Ir (×5)"}, "along_the_path": {"before": {"eV_against_the_top_on_the_structures_mesh": -0.56, "parting_Ir1–C6_Å": 2.17, "bonded": "Ir to 5 Ir; C to 1 Ir (×8)"}, "top": {"eV_against_the_top_on_the_structures_mesh": 0.0, "parting_Ir1–C6_Å": 2.64, "bonded": "Ir to 5 Ir; C to 1 Ir (×8)"}, "after": {"eV_against_the_top_on_the_structures_mesh": -0.2, "parting_Ir1–C6_Å": 3.13, "bonded": "Ir to 5 Ir; C to 1 Ir (×9)"}}, "at_the_top": {"bonds_to_the_slab_Å": {"Ir1–Ir(s)": [2.53, 2.63, 2.63, 2.69, 2.72], "C6–Ir(s)": [2.33], "C8–Ir(s)": [2.15], "C11–Ir(s)": [2.2], "C13–Ir(s)": [2.19], "C15–Ir(s)": [2.19], "C17–Ir(s)": [2.16], "C27–Ir(s)": [2.11], "C29–Ir(s)": [2.13]}, "own_bonds_Å": {"C2–C6": 1.52, "C6–C8": 1.44, "C8–C9": 1.45, "C9–C11": 1.45, "C11–C13": 1.5, "C8–C15": 1.48, "C13–C15": 1.44, "Ir1–C19": 2.12, "C17–C19": 1.53, "C19–C21": 1.54, "C21–C24": 1.54, "C24–C27": 1.54, "C27–C29": 1.51, "C29–C31": 1.52, "C17–C34": 1.54, "C31–C34": 1.54}, "bader_charge_e": -0.35, "bader_charges_e": {"Ir1": 0.14, "C2": 0.03, "C6": -0.1, "C8": -0.08, "C9": -0.08, "C11": -0.09, "C13": -0.09, "C15": -0.1, "C17": -0.1, "C19": -0.12, "C21": 0.02, "C24": 0.04, "C27": -0.11, "C29": -0.11, "C31": 0.04, "C34": 0.03}, "work_function_eV": {"clean": 5.53, "with_it": 4.36}, "d_band_centre_of_the_bonded_atoms_when_clean_eV": -2.09, "largest_move_of_a_slab_atom_Å": 0.21, "wavenumbers_cm-1": "59i 79 94 97 103 138 139 144 145 177 182 191 217 222 229 289 295 307 321 342 357 370 409 419 448 461 522 529 567 592 594 633 652 711 751 752 775 781 794 800 814 820 841 858 873 888 897 919 940 950 953 972 984 985 1008 1021 1030 1049 1064 1090 1098 1128 1163 1165 1187 1200 1209 1232 1235 1257 1261 1269 1278 1280 1287 1317 1324 1328 1337 1340 1357 1382 1398 1403 1404 1427 1431 1439 2790 2802 2839 2846 2871 2874 2892 2896 2909 2910 2924 2941 2953 2957 2972 3031 3066 3087 3098 3119", "structure_Å": "Ir1 0.00 0.00 0.78; C2 -2.21 -0.53 3.16; H3 -2.61 -0.30 4.16; H4 -1.31 -1.15 3.29; H5 -2.95 -1.14 2.62; C6 -1.90 0.77 2.44; H7 -1.00 1.30 2.78; C8 -3.00 1.66 2.15; C9 -4.33 1.20 1.80; H10 -4.71 0.19 1.95; C11 -5.18 2.34 1.53; H12 -6.25 2.33 1.74; C13 -4.35 3.55 1.85; H14 -4.80 4.48 2.19; C15 -3.01 3.13 2.17; H16 -2.29 3.71 2.76; C17 1.92 -2.23 1.40; H18 0.98 -2.75 1.13; C19 1.44 -0.93 2.04; H20 0.73 -1.26 2.84; C21 2.37 0.15 2.63; H22 1.85 0.59 3.50; H23 2.46 0.98 1.91; C24 3.81 -0.17 3.09; H25 3.76 -0.81 3.99; H26 4.21 0.80 3.43; C27 4.83 -0.77 2.12; H28 5.82 -0.29 2.30; C29 5.02 -2.27 2.09; H30 6.06 -2.52 2.39; C31 4.03 -3.12 2.86; H32 4.45 -4.13 2.97; H33 3.97 -2.71 3.89; C34 2.60 -3.28 2.30; H35 1.92 -3.46 3.15; H36 2.58 -4.22 1.71; Ir(s) -0.23 1.55 -1.33; Ir(s) 0.35 -1.20 -1.43; Ir(s) 2.21 0.61 -0.69; Ir(s) -2.41 1.03 0.18; Ir(s) -1.88 -1.66 0.01; Ir(s) -4.94 1.98 -0.62; Ir(s) -3.08 3.79 0.08; Ir(s) 2.75 -2.07 -0.58; Ir(s) 4.59 -0.28 0.08; Ir(s) 5.16 -2.94 0.08"}}, "notes": ["Whatever has over nine atoms other than H is in a wider cell than the rest. Each energy is taken against its own cell's clean slab."], "doubts": ["Some of these results are doubtful; see the notes after them."], "notes_on_the_results": {"doubts": ["Ir(cyclo[C(CHCH3)CHCHCHCH])(cod)* has a ring that lies on the slab, and holds its Ir by only one carbon, so it's well on the way to splitting."]}, "run_times": ["a search for a fragment's poses with the learned potential PET-MAD (156 atoms): 1,945 s on 16 vCPUs (AMD EPYC).", "a search for a step's saddles with the learned potential PET-MAD, 2 runs (156 atoms): 2,513 to 14,703 s each on 16 vCPUs (Intel Xeon).", "rev-vdW-DF2 search for a saddle and its ends in our DFT code, with the learned potential PET-MAD choosing the steps, 3 runs (156 atoms): 1,572 to 3,105 s each on 16 vCPUs (AMD EPYC).", "rev-vdW-DF2 relaxation of a slab in our DFT code (120 atoms): 117 s on 16 vCPUs (AMD EPYC).", "rev-vdW-DF2 single point on a slab in our DFT code, with a search for lower electronic states, 3 runs (120 to 156 atoms): 104 to 1,052 s each on 16 vCPUs (AMD EPYC, Intel Xeon).", "r²SCAN+rVV10 single point on a slab in our DFT code, with a search for lower electronic states, 2 runs (120 to 156 atoms): 311 to 449 s each on 16 vCPUs (AMD EPYC, Intel Xeon).", "optB88-vdW single point on a slab in our DFT code, with a search for lower electronic states, 2 runs (120 to 156 atoms): 120 to 144 s each on 16 vCPUs (AMD EPYC).", "RPBE single point on a slab in our DFT code, with a search for lower electronic states, 2 runs (120 to 156 atoms): 76 to 94 s each on 16 vCPUs (AMD EPYC).", "searches for saddles and their ends with a learned potential, and not DFT (156 atoms): 36 s on one shared H100.", "rev-vdW-DF2 force constants of an adsorbate by finite differences in our DFT code, 6 runs (156 atoms): 1,834 to 3,371 s each on 16 vCPUs (AMD EPYC, Intel Xeon)."]}